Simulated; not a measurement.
{"formula": "Ba8CaAu4", "space_group": "C2/m", "property": "orbital make-up of the electronic states", "method": {"name": "r²SCAN, with Löwdin's projections of the states", "program": "our DFT code", "known_error": "In our tests on 61 crystals, our DFT code and VASP agreed within 0.05 eV on a centre and 1 point on a share nine times in ten, but another choice of orbitals often changes a share by 10 to 60% of itself, and typically moves a centre by 0.1 eV, or by 0.3 for an early metal's d and 0.7 for a metal's p."}, "notes": ["Our DFT code projects the states on free atoms' orbitals, made orthogonal by Löwdin's method, and our own script averages over energy, so counts and shares are approximate.", "A shell's centre is the mean energy of the middle 80% of its filled states, over all its element's atoms, and its marks are the means around their 10% and 90% points. Its count includes its share of the bonds, so a formally empty shell has one too.", "Energies are from the Fermi level, and states are counted down to −12 eV, or −17 for Ba 5p. A shell may have gaps between its marks, so its centre is a mean and needn't be a level. Weight in a distant band can pull a mark far out, and the centre too.", "Densities of states are of both spins, and are converged to about 5%, except beside narrow peaks and in dips. Those at the Fermi level are averaged over about 0.1 eV, so beside a steep edge they take in its tail.", "The rest of the states lies in shells that aren't named, such as most elements' outer s, or in no orbital, as between the atoms. Most metals' empty p shells aren't projected on, so their neighbours' counts and shares take in part of that weight.", "The empty d shells of Ba and Ca are projected on for the shares, and not for the counts.", "The d shells of Ba and Ca are wide enough to take in part of the neighbours' states, so their weight at the Fermi level can be too high.", "These states are calculated without spin–orbit coupling, which would split Au 5d and Ba 5p."], "caution": "The crystal's structure or ground state is in some doubt; see the notes after the results.", "values": {"filled_shells": {"Ba 5p": {"electrons_per_atom": 6.0, "centre_eV": -14.58, "lower_mark_eV": -14.7, "upper_mark_eV": -14.5}, "Au 5d": {"electrons_per_atom": 9.8, "centre_eV": -4.9, "lower_mark_eV": -5.0, "upper_mark_eV": -4.8}}, "states_at_the_fermi_level_per_eV_per_atom": 0.85, "mean_states_per_eV_per_atom_in_ranges_from_the_fermi_level": {"−1.5 to 0 eV": 0.63, "−0.3 to 0 eV": 0.75, "0 to 0.3 eV": 0.86, "0 to 1.5 eV": 1.58}, "shares_at_the_fermi_level_percent": {"Ba 5d": 62, "Ca 3d": 4, "Au 5d": 1, "the rest": 32}, "states_at_the_fermi_level_per_eV_per_atom_of_its_element": {"Ba 5d": 0.86, "Ca 3d": 0.48, "Au 5d": 0.026}}, "structure": {"cell": {"a": 22.746, "b": 4.728, "c": 15.595, "beta": 130.4}, "sites": [["Ba", "4i", 0.0412, 0, 0.7456], ["Ba", "4i", 0.2987, 0, 0.9304], ["Ba", "4i", 0.3361, 0, 0.6648], ["Ba", "4i", 0.3692, 0, 0.4098], ["Ca", "2a", 0, 0, 0], ["Au", "4i", 0.1462, 0, 0.4623], ["Au", "4i", 0.3317, 0, 0.1685]], "relaxed_in": "r²SCAN", "starting_structure": "a calculated one from the Alexandria database"}, "ground_state": {"method": "r²SCAN", "program": "our DFT code", "energy_above_hull_meV_per_atom": 41, "magnetic_order": "ferromagnetic", "kind_of_order_is_decided_in_this_method": false}, "notes_on_the_results": {"notes": ["Within 1.5 eV of the Fermi level the density of states, per eV and atom and averaged over about 0.1 eV, is highest (2.18) at +0.80 eV. Within 1.5 eV of the Fermi level it is lowest (0.19) at the lower end of that range.", "The remaining notes are on the crystal's structure and ground state.", "The magnetic order is undecided, since no order with opposed spins was tried. DFT often gives a metal weak moments that the real one lacks, so this one's may not be real."]}, "run_times": {"this_property": ["Our DFT code, r²SCAN single point with density of states, 2 runs (13 atoms, 8×8×8 k-mesh, 15×15×15 k-mesh for the density of states, spin-polarised): 35 to 37 min each on 16 vCPUs.", "Our DFT code, r²SCAN single point with density of states, 2 runs (13 atoms, 8×8×8 k-mesh, 15×15×15 k-mesh for the density of states, spin-polarised): 30 to 35 min each on 32 vCPUs (Intel Xeon).", "Our DFT code, r²SCAN single point with density of states, with its SCF unconverged, 2 runs (13 atoms, 8×8×8 k-mesh, 15×15×15 k-mesh for the density of states, spin-polarised): 18 to 22 min each on 16 vCPUs.", "Together these used 65 vCPU-hours.", "Of these, the runs added for the analysis of the shells (methods run: r²SCAN) used 32 vCPU-hours.", "Of these, the runs added for the analysis of the Fermi level (methods run: r²SCAN) used 33 vCPU-hours.", "A calculation may also rest on runs that weren't added for it."]}}